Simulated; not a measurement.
{"material": "amorphous SiO₂/largely crystalline HfO₂ with an oxide layer of 50% Ra and 50% Yb", "family": "dipole layers between amorphous silica and largely crystalline hafnia", "design": {"dopant": "Yb", "codopant": "Ra", "share": 50}, "added_cations_1e14_per_cm2": {"Ra": 3.63, "Yb": 3.63}, "method": "Learned potentials made this structure. NEP89 quenched the two films, and PET-MAD relaxed them, and then, with every mass set to 25 u, melted the middle of the stack at 5000 K, held it at 3200 K for 4.5 ps, cooled it to 1400 K in 9 ps and then to 100 K, and relaxed it. r²SCAN in VASP at 420 eV (PAW, Γ point, dipole correction) then relaxed it for up to 12 steps, towards 0.12 eV/Å. Atoms tagged 0 stayed where the potentials put them, and those tagged 2 moved as one body. A threshold shift is the vacuum step of a blank, which is the same stack with a layer of HfO₂, less this stack's. The learned potential is poor for open 4f shells, so it melted Lu in place of Yb, and only the DFT relaxation tells the two apart. There Yb is trivalent, with its 4f electrons held in the core, so their levels are left out of the gap. Our DFT code has no PAW file of Eu, Gd or Yb with 4f in the core, so VASP calculated these cells. The undoped ones are our DFT code's.", "check_against_measurements": "This method missed its check: for six elements, differences between mean shifts were 0.32 V off, where 0.25 was allowed and predicting no change gives 0.44. That supports a large change's direction, and not its size. The other quantities are unchecked. No measured shift was compared for Ra. No measured shift was compared for Yb.", "limits": "There is no silicon channel, gate metal or fixed charge, and the layer was put at the interface by hand. The potentials have no explicit long-range electrostatics. PET-MAD's energies favour large dipoles more than r²SCAN's do, so it probably exaggerates differences between layers. The slab's free faces can set its gap. The melt's height is fixed by an assumed volume for each oxide, which the added thickness mostly repeats.", "note": "This is one small glass. Its step scatters from glass to glass by 0.6 to 1.2 V, depending on the layer, so only the mean of many is a prediction. A state's shares are of its weight inside VASP's PAW spheres, and another division would give other shares.", "zero_of_the_shifts": "The blank only adds HfO₂ to HfO₂, which should shift nothing, yet its vacuum step lies 0.26 ± 0.05 V from that of the stack with no layer, for an unknown cause. So the zero of these shifts is unsure by about that much, and those from the blank were mostly more negative than the measured ones.", "threshold_shift_of_all_cells_V": {"mean": -0.791, "standard_error": 0.085, "cells": 128, "mean_from_the_stack_with_no_layer": -0.526}, "r2SCAN": {"vacuum_step_hafnia_less_silica_eV": -0.566, "slab_gap_eV": 4.026, "highest_filled_state_shares": {"Si": 0.0, "O": 0.97, "Hf": 0.01, "Ra": 0.01, "Yb": 0.01}, "lowest_empty_state_shares": {"Si": 0.0, "O": 0.14, "Hf": 0.85, "Ra": 0.0, "Yb": 0.0}, "threshold_shift_V": -0.285, "largest_force_left_eV_per_angstrom": 0.094, "dopants": {"Ra": {"effective_coordination_number": 7.05, "oxygen_bond_angstrom": 2.934, "share_of_its_oxygens_on_Si": 0.58, "share_of_its_oxygens_on_Hf": 0.5}, "Yb": {"effective_coordination_number": 4.98, "oxygen_bond_angstrom": 2.188, "share_of_its_oxygens_on_Si": 0.52, "share_of_its_oxygens_on_Hf": 0.57}}, "Si_O_Si_bridges": 41, "oxygens_on_one_Si": 14, "O_O_bonds": 0}, "structure_from_the_learned_potentials": {"cell_angstrom": [10.5, 10.5, 30.0], "elements": "Si O Si O O O O O O Si O O O O Si Si O Si O Si O O O O Si O Si Si O O Si O O Si Si Si O O O Si O Si O O O Si Si Si Si O O O O O O O O O O O Si Si O O Si O O Si O O O O O O O Hf Hf O O Hf O O O Hf O O Hf O Hf O O Hf O Hf O O Hf Hf O O Hf O O Hf O O O O Hf Hf Hf O O O O O Hf O Hf O O O O O O O O Hf Hf O O O Hf Hf Hf O O O O O O Hf Hf O Ra Yb O O O Ra Ra O O Yb O O Yb O Yb O O Ra", "tags": "000101000011010100011110011110011111011001010010000110010001110111100011112121111121212121212111112212112121222211122122222112111221221212221222111111111111111111", "positions_angstrom": [[9.522, 5.212, 6.688], [1.116, 10.161, 7.899], [8.882, 2.516, 6.682], [1.472, 8.192, 10.161], [2.77, 6.05, 5.856], [6.467, 0.658, 13.095], [8.828, 3.955, 5.905], [6.67, 3.954, 9.254], [2.35, 8.626, 5.974], [1.227, 9.735, 6.309], [0.982, 8.734, 14.402], [9.739, 0.108, 14.474], [7.623, 1.512, 6.415], [4.199, 8.357, 10.252], [9.323, 7.994, 6.628], [3.339, 4.408, 9.448], [2.025, 3.406, 5.594], [4.542, 7.228, 9.139], [2.175, 1.933, 7.644], [2.81, 9.208, 10.552], [8.214, 1.036, 10.924], [0.885, 1.845, 9.873], [2.884, 9.468, 12.132], [5.944, 7.46, 8.32], [6.15, 8.318, 6.94], [7.222, 7.283, 12.638], [6.223, 7.473, 13.972], [10.39, 8.221, 9.649], [2.773, 0.075, 9.681], [8.635, 5.38, 8.056], [1.447, 2.0, 6.187], [9.149, 5.208, 13.1], [5.977, 2.281, 11.164], [8.388, 7.982, 11.753], [9.115, 3.972, 12.09], [1.369, 2.718, 11.191], [1.71, 0.561, 5.466], [4.204, 3.075, 9.585], [4.166, 2.18, 16.354], [3.375, 7.465, 6.424], [9.518, 6.581, 5.846], [7.167, 1.635, 12.038], [7.717, 8.217, 6.52], [4.203, 5.765, 9.819], [3.365, 7.484, 8.05], [2.111, 4.739, 6.57], [9.871, 9.012, 14.344], [8.258, 4.146, 9.031], [6.875, 0.624, 7.581], [3.033, 4.495, 7.865], [9.944, 7.774, 8.134], [7.61, 9.04, 10.77], [2.05, 1.804, 12.299], [5.924, 9.937, 7.033], [8.842, 2.826, 8.28], [9.963, 9.753, 9.991], [4.935, 7.755, 5.969], [0.576, 4.932, 7.068], [10.242, 9.147, 5.94], [9.499, 7.272, 10.704], [8.424, 10.243, 10.005], [5.741, 2.698, 9.637], [5.98, 1.523, 8.573], [8.784, 4.35, 10.54], [3.622, 0.68, 16.39], [8.067, 2.839, 12.723], [0.116, 3.389, 11.978], [1.67, 0.915, 8.797], [10.326, 1.927, 6.31], [8.086, 10.448, 8.426], [2.138, 4.112, 10.543], [9.446, 8.594, 12.808], [1.521, 1.087, 20.837], [8.281, 9.8, 17.108], [1.534, 4.681, 24.529], [10.274, 2.522, 20.364], [8.539, 6.126, 22.999], [6.715, 0.914, 18.954], [8.607, 3.681, 20.4], [10.075, 7.59, 20.368], [2.085, 0.236, 16.962], [0.243, 9.11, 19.195], [6.782, 2.29, 22.523], [1.55, 5.191, 19.195], [1.527, 2.238, 24.466], [8.411, 8.809, 20.479], [3.283, 3.533, 24.106], [3.18, 6.376, 18.839], [6.784, 3.54, 24.11], [6.286, 8.436, 18.498], [5.037, 9.932, 24.526], [3.442, 2.466, 20.504], [10.281, 7.533, 22.508], [1.601, 0.164, 18.969], [5.052, 1.119, 20.909], [10.437, 6.373, 18.766], [4.992, 10.276, 19.145], [7.269, 8.204, 16.695], [6.787, 10.26, 22.712], [8.54, 9.938, 24.524], [6.804, 2.522, 20.236], [3.287, 5.004, 22.714], [3.416, 1.24, 18.947], [6.724, 7.64, 20.379], [10.284, 10.259, 22.702], [8.417, 6.301, 20.594], [3.282, 2.283, 22.518], [1.719, 3.667, 20.479], [5.037, 0.875, 23.004], [10.287, 8.787, 24.092], [1.535, 0.872, 22.991], [10.276, 2.287, 22.512], [8.602, 1.216, 20.856], [0.508, 5.579, 15.337], [5.137, 6.361, 20.833], [8.535, 2.245, 24.475], [5.037, 6.122, 23.002], [4.708, 7.654, 13.469], [3.288, 8.785, 24.096], [6.797, 7.538, 22.517], [3.29, 7.532, 22.513], [3.289, 10.256, 22.705], [5.031, 4.684, 24.534], [2.172, 4.503, 17.404], [2.999, 9.16, 19.28], [1.536, 7.49, 24.461], [10.457, 3.836, 18.594], [3.502, 7.56, 20.422], [8.642, 4.844, 18.589], [8.547, 7.494, 24.474], [6.786, 5.011, 22.72], [4.977, 3.566, 20.034], [8.535, 0.879, 22.997], [1.536, 6.118, 22.995], [0.539, 3.88, 16.399], [5.03, 2.24, 24.479], [0.811, 2.404, 15.223], [5.042, 7.491, 24.472], [8.536, 4.688, 24.53], [10.286, 5.005, 22.71], [1.524, 6.643, 20.85], [6.792, 8.788, 24.102], [10.282, 3.534, 24.102], [1.538, 9.932, 24.516], [7.704, 1.411, 15.645], [4.672, 9.81, 13.371], [3.409, 0.163, 14.794], [10.343, 1.244, 18.784], [9.101, 7.954, 15.35], [4.873, 4.485, 17.342], [1.632, 7.844, 16.793], [7.085, 3.613, 18.446], [8.982, 4.137, 16.51], [8.694, 10.386, 19.123], [6.443, 8.897, 14.822], [5.125, 8.91, 20.678], [8.808, 5.774, 15.129], [6.645, 6.393, 15.109], [1.396, 0.797, 14.066], [7.921, 6.469, 17.516], [4.689, 10.157, 17.105], [1.477, 6.605, 12.731]]}, "structure_after_r2SCAN": {"cell_angstrom": [10.5, 10.5, 30.0], "elements": "Si O Si O O O O O O Si O O O O Si Si O Si O Si O O O O Si O Si Si O O Si O O Si Si Si O O O Si O Si O O O Si Si Si Si O O O O O O O O O O O Si Si O O Si O O Si O O O O O O O Hf Hf O O Hf O O O Hf O O Hf O Hf O O Hf O Hf O O Hf Hf O O Hf O O Hf O O O O Hf Hf Hf O O O O O Hf O Hf O O O O O O O O Hf Hf O O O Hf Hf Hf O O O O O O Hf Hf O Ra Yb O O O Ra Ra O O Yb O O Yb O Yb O O Ra", "tags": "000101000011010100011110011110011111011001010010000110010001110111100011112121111121212121212111112212112121222211122122222112111221221212221222111111111111111111", "positions_angstrom": [[9.522, 5.212, 6.688], [1.116, 10.161, 7.899], [8.882, 2.516, 6.682], [1.579, 8.253, 10.121], [2.77, 6.05, 5.856], [6.765, 0.594, 13.011], [8.828, 3.955, 5.905], [6.67, 3.954, 9.254], [2.35, 8.626, 5.974], [1.227, 9.735, 6.309], [1.346, 8.807, 14.106], [10.193, 0.237, 14.309], [7.623, 1.512, 6.415], [4.281, 8.402, 10.212], [9.323, 7.994, 6.628], [3.35, 4.415, 9.44], [2.025, 3.406, 5.594], [4.542, 7.228, 9.139], [2.175, 1.933, 7.644], [2.899, 9.271, 10.524], [8.345, 1.132, 10.828], [0.878, 1.852, 9.839], [3.104, 9.557, 12.078], [5.944, 7.46, 8.32], [6.15, 8.318, 6.94], [7.412, 7.185, 12.452], [6.492, 7.265, 13.84], [10.493, 8.26, 9.614], [2.836, 0.112, 9.619], [8.635, 5.38, 8.056], [1.447, 2.0, 6.187], [9.399, 5.27, 12.98], [6.041, 2.237, 11.158], [8.563, 8.008, 11.684], [9.23, 3.997, 12.042], [1.429, 2.723, 11.133], [1.71, 0.561, 5.466], [4.223, 3.096, 9.611], [5.048, 2.234, 15.866], [3.375, 7.465, 6.424], [9.518, 6.581, 5.846], [7.316, 1.673, 11.986], [7.717, 8.217, 6.52], [4.199, 5.779, 9.823], [3.365, 7.484, 8.05], [2.111, 4.739, 6.57], [10.252, 9.142, 14.131], [8.258, 4.146, 9.031], [6.875, 0.624, 7.581], [3.033, 4.495, 7.865], [9.944, 7.774, 8.134], [7.724, 9.082, 10.75], [2.302, 1.858, 12.119], [5.924, 9.937, 7.033], [8.842, 2.826, 8.28], [10.056, 9.796, 9.933], [4.935, 7.755, 5.969], [0.576, 4.932, 7.068], [10.242, 9.147, 5.94], [9.644, 7.286, 10.645], [8.518, 10.287, 9.981], [5.754, 2.689, 9.652], [5.98, 1.523, 8.573], [8.854, 4.357, 10.502], [4.384, 0.78, 15.981], [8.126, 2.927, 12.677], [0.165, 3.273, 11.958], [1.67, 0.915, 8.797], [10.326, 1.927, 6.31], [8.086, 10.448, 8.426], [2.118, 4.158, 10.491], [9.583, 8.735, 12.682], [2.33, 1.227, 20.403], [8.766, 9.912, 16.777], [2.359, 4.819, 24.064], [11.071, 2.658, 19.932], [9.364, 6.264, 22.534], [7.494, 1.032, 18.548], [9.368, 3.78, 20.021], [10.872, 7.734, 19.903], [2.845, 0.379, 16.569], [1.044, 9.265, 18.763], [7.607, 2.428, 22.058], [2.323, 5.349, 18.769], [2.352, 2.375, 24.001], [9.188, 8.909, 19.926], [4.108, 3.671, 23.64], [3.975, 6.51, 18.407], [7.609, 3.678, 23.644], [6.813, 8.513, 18.15], [5.862, 10.069, 24.061], [4.238, 2.602, 20.057], [11.106, 7.671, 22.043], [2.403, 0.302, 18.552], [5.838, 1.244, 20.471], [11.207, 6.531, 18.322], [5.761, 10.391, 18.766], [7.788, 8.326, 16.388], [7.612, 10.398, 22.247], [9.365, 10.076, 24.058], [7.565, 2.643, 19.812], [4.112, 5.142, 22.249], [4.211, 1.378, 18.507], [7.503, 7.759, 19.943], [11.108, 10.397, 22.237], [9.242, 6.422, 20.208], [4.107, 2.421, 22.053], [2.549, 3.802, 20.011], [5.862, 1.012, 22.538], [11.112, 8.925, 23.627], [2.36, 1.009, 22.526], [11.101, 2.425, 22.047], [9.438, 1.322, 20.41], [1.034, 5.68, 14.976], [5.948, 6.492, 20.401], [9.36, 2.383, 24.01], [5.862, 6.26, 22.537], [4.938, 7.433, 13.417], [4.113, 8.923, 23.631], [7.622, 7.676, 22.052], [4.116, 7.669, 22.048], [4.114, 10.394, 22.24], [5.856, 4.821, 24.069], [2.853, 4.708, 16.953], [3.806, 9.317, 18.911], [2.361, 7.628, 23.996], [11.201, 4.013, 18.272], [4.329, 7.692, 19.974], [9.346, 4.974, 18.29], [9.372, 7.632, 24.009], [7.611, 5.148, 22.255], [5.774, 3.697, 19.681], [9.36, 1.016, 22.532], [2.361, 6.255, 22.53], [1.189, 4.007, 16.068], [5.855, 2.378, 24.014], [1.541, 2.521, 14.961], [5.867, 7.629, 24.007], [9.361, 4.826, 24.065], [11.111, 5.142, 22.244], [2.333, 6.784, 20.399], [7.617, 8.926, 23.637], [11.107, 3.672, 23.636], [2.363, 10.069, 24.051], [7.927, 1.613, 15.553], [5.104, 9.649, 13.08], [4.022, 0.198, 14.448], [11.174, 1.405, 18.347], [9.525, 8.04, 15.128], [5.576, 4.643, 16.914], [2.436, 7.921, 16.363], [7.808, 3.742, 18.087], [9.65, 4.238, 16.269], [9.521, 10.535, 18.656], [6.761, 8.726, 14.589], [5.943, 9.053, 20.335], [9.32, 5.875, 14.996], [7.048, 6.203, 14.923], [1.878, 0.762, 13.91], [8.503, 6.594, 17.273], [5.472, 10.28, 16.708], [1.778, 6.495, 12.567]]}, "run_times": ["melt and quench of 2 cells with the learned potential PET-MAD, 64 runs (162 atoms): 2,057 to 6,083 s each on 4 vCPUs (AMD EPYC, Intel Xeon).", "r²SCAN relaxation in VASP, 128 runs (162 atoms): 1,213 to 7,098 s each on 16 vCPUs (AMD EPYC, Intel Xeon).", "HSE06 single point in VASP, 4 runs (162 atoms): 1,849 to 2,240 s each on 16 vCPUs (AMD EPYC, Intel Xeon)."]}